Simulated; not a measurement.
{"formula": "TeO3", "space_group": "Pnma", "property": "refractive index and optical absorption", "method": {"name": "r²SCAN by independent particles, moved to HSE06's gap, without excitons, local fields, phonons or spin–orbit coupling", "program": "dft", "known_error": "In our tests on 54 crystals with direct gaps over 1.2 eV, it missed the refractive index measured below the gap by 3% on average, while Abbe numbers were about a quarter too high, and absorption near the edge was often only half the measured."}, "notes": ["If p, d or f levels of Te form a band edge, spin–orbit coupling mixes them, which can brighten a weak or forbidden transition, though not one that parity forbids, and can shrink the spread between polarisations.", "The onsets share the error of HSE06's gap. In our tests on 150 semiconductors to which it gave 1 to 4 eV, HSE06 missed the measured gap by 0.3 eV on average, and was up to about 1 eV too narrow in ionic ones.", "The remaining notes are on the crystal's structure and ground state.", "The gap in r²SCAN is typically 20 to 30% too narrow, by our tests."], "structure": {"cell": {"a": 5.201, "b": 7.252, "c": 5.006}, "sites": [["Te", "4a", 0, 0, 0], ["O", "4c", 0.0255, 0.25, 0.1231], ["O", "8d", 0.1907, 0.0608, 0.6848]], "relaxed_in": "r²SCAN", "starting_structure": "a calculated one from the Materials Project"}, "values": {"refractive_index_at_long_wavelengths": 2.06, "electronic_permittivity": 4.22, "refractive_index_at_589_nm": 2.13, "refractive_index_at_589_nm_by_polarisation": {"along a": 2.14, "along b": 2.13, "along c": 2.11}, "birefringence_at_long_wavelengths": 0.016, "birefringence_at_589_nm": 0.025, "abbe_number": 18, "onset_of_direct_absorption_at_1_per_μm_eV": 3.41, "onset_above_band_gap_eV": 0.54, "onset_of_direct_absorption_at_10_per_μm_eV": 3.8, "direct_absorption_at_589_nm_per_μm": 0, "efficiency_of_an_ideal_solar_cell_0.5_μm_thick_by_direct_absorption_percent": 1.9}, "ground_state": {"method": "r²SCAN", "program": "dft", "energy_above_hull_meV_per_atom": 17, "magnetic_order": "none"}, "notes_on_the_results": {"notes": ["Every transition is moved up by 0.95 eV, which makes the least direct gap 2.88 eV, as in HSE06. That is also its band gap, to within 0.02 eV.", "The transition across r²SCAN's least direct gap, at Γ, is forbidden or nearly so: its Kane energy 2|p|²/m is under 0.01 eV. The first transition at that point whose mean Kane energy is 1 eV or more lies 0.68 eV higher.", "Direct absorption that is under 1 per μm, but can still matter in a thick piece, begins at the least direct gap of 2.88 eV.", "Some polarisation reaches 1 per μm at 3.35 eV, and at 3.66 eV all of them do, a spread of 0.31 eV. By axis, it is first reached at 3.35 eV along a, 3.40 eV along b and 3.66 eV along c.", "Up to 10 eV, the mean ε₂, smoothed, has a peak of 3.9 at 5.7 eV.", "Sunlight (AM1.5G) offers 2.7 mA/cm² above the band gap of 2.86 eV, of which a film 500 nm thick on a mirror, with no reflection at its front, absorbs 0.8. With only the radiative loss of a perfect absorber with that gap, a film's efficiency would be 1.9%.", "The remaining notes are on the crystal's structure and ground state.", "The crystal lies 17 meV per atom above another structure of this formula, a measured one (COD 7035629) in space group R-3c."]}, "run_times": {"this_property": ["HSE06 single point with band energies (16 atoms, 64 k-points, bands at 1 k-point): 18 s on 16 vCPUs (AMD EPYC).", "r²SCAN single point with independent-particle optics, 2 runs (16 atoms, 96 k-points): 14 s (1 k-point for the optics, 23 empty bands) and 4.3 min (44 empty bands) on 4 vCPUs (AMD EPYC).", "Together these used 23 vCPU-minutes."]}}